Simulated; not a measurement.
{"formula": "BaNiGa", "space_group": "P2_13", "property": "Bader charges", "method": {"name": "r²SCAN, with Bader's analysis of the density", "program": "our DFT code", "known_error": "In our tests on over 100 crystals, our DFT code's and VASP's mean charges of an element differed by 0.01 e in the median, and by about 0.3 e at most, in perchlorates, where our DFT code's match a calculation with all the electrons."}, "notes": ["A Bader charge is not an oxidation state: in a salt it's usually smaller, and in an alloy it also counts how the atoms share the space.", "Our own script averages the atoms' charges, and gives any maximum of the density on a bond between two like atoms of a non-metal or metalloid to those atoms.", "Electrons between the atoms, as in an electride, count as an atom's unless the density has a maximum there."], "structure": {"cell": {"a": 6.657}, "sites": [["Ba", "4a", 0.3425, 0.3425, 0.3425], ["Ni", "4a", 0.0922, 0.0922, 0.0922], ["Ga", "4a", 0.6485, 0.6485, 0.6485]], "relaxed_in": "r²SCAN", "starting_structure": "a calculated one, made by putting other elements into a structure from the Materials Project or the Crystallography Open Database and relaxing it with the learned potential PET-OMat"}, "values": {"mean_charges_e": {"Ba": 1.16, "Ni": -0.78, "Ga": -0.38}, "mean_basin_volumes_Å3": {"Ba": 28.3, "Ni": 21.3, "Ga": 24.1}}, "ground_state": {"method": "r²SCAN", "program": "our DFT code", "energy_above_hull_meV_per_atom": 28, "magnetic_order": "none"}, "notes_on_the_results": {"notes": ["The remaining notes are on the crystal's structure and ground state.", "Another structure of this formula, one built by analogy with a form of LaNiGa, in space group P2_1/c, lies 27 meV per atom below the crystal."]}, "run_times": {"this_property": ["Our DFT code, r²SCAN single point with Bader charges (12 atoms, 432 k-points): 60 s on 4 vCPUs (AMD EPYC)."]}}